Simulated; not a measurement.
{"formula": "Y3Pd4Zn2", "space_group": "C2/m", "property": "optical response and colour of a metal", "method": {"name": "r²SCAN", "program": "dft", "known_error": "In our tests on 21 metals, its reflectance near 633 nm missed the measured one by 4 percentage points in the median, but by 19 to 28 in copper, TiN and AuAl₂, and in an earlier test by 38 in VN."}, "notes": ["The spectrum is that of independent particles, without local fields or spin–orbit coupling. The free electrons' damping isn't calculated, but taken as 0.1 eV. The transitions between bands are smeared by 0.1 eV, and their lifetimes, which would smooth peaks and dips, are left out.", "A reflectance is a flat surface's at normal incidence, and the colour is that of its mirror reflection in daylight. They and ε are means over polarisations. The film is free-standing and has that mean ε, and the sunlight is AM1.5G. The sphere is far smaller than the wavelength, and a value for a range is a mean over photon energy. The dip is the lowest clear local minimum from 390 to 750 nm, and its place is only rough.", "The lowest plasmon is taken as the first energy at which ε₁ rises through zero with an ε₂ under 2, or under 5 if that zero is sharp. The strongest peak of energy loss can lie far higher. Over 8 eV ε₁ often grazes zero, so the plasmon can be many eV wide, and another zero could have counted. Its energy hasn't been tested against measurement."], "values": {"unscreened_plasma_energy_of_free_electrons_eV": 3.96, "least_unscreened_plasma_energy_over_polarisations_eV": 3.32, "polarisation_of_plasmon_and_onset": "in the direction in which the crystal conducts best", "lowest_plasmon_eV": 11.63, "interband_onset_eV": null, "reflectance_percent": {"450 nm": 47, "550 nm": 49, "633 nm": 60, "650 nm": 62}, "permittivity_at_633_nm": {"ε1": -6.5, "ε2": 12}, "dip_in_reflectance": {"wavelength_nm": 400, "reflectance_percent": 43}, "interband_ε2": {"0.5 eV": 81, "0.75 eV": 46, "1 eV": 37, "1.25 eV": 30, "1.5 eV": 20, "2 eV": 12, "3 eV": 10, "5 eV": 5.0}, "plasmonic_quality_−ε1/ε2_at_633_nm": 0.53, "colour_CIELAB": {"L*": 77, "a*": 7, "b*": 5, "C*": 9}, "sunlight_absorbed_by_an_opaque_piece_percent": 38, "daylight_through_a_10_nm_film_percent": 37, "width_of_hyperbolic_range_eV": 0.0, "absorption_of_a_small_sphere_in_water_um2_per_um3": {"400 to 700 nm": 23, "700 to 1350 nm": 5.1}, "mean_interband_ε2_from_800_to_2500_nm": 39}, "structure": {"cell": {"a": 10.754, "b": 4.27, "c": 8.593, "beta": 114.99}, "sites": [["Y", "2a", 0, 0, 0], ["Y", "4i", 0.359, 0, 0.3069], ["Pd", "4i", 0.0837, 0, 0.4143], ["Pd", "4i", 0.2865, 0, 0.9306], ["Zn", "4i", 0.3409, 0, 0.673]], "relaxed_in": "r²SCAN", "starting_structure": "a calculated one from the Alexandria database"}, "ground_state": {"method": "r²SCAN", "program": "dft", "energy_above_hull_meV_per_atom": 46, "magnetic_order": "none"}, "notes_on_the_results": {"notes": ["The free electrons' plasma energy is 3.96 eV (4.5 along b, 3.9 at 6° from c and 3.3 nearly perpendicular to the bc plane). The plasmon is given for light polarised in the direction in which the crystal conducts best. With the transitions between bands, the lowest plasmon lies at 11.63 eV, where that polarisation's ε₁ rises through zero and ε₂, with the free electrons' part, is 1.2.", "For light polarised in the direction in which the crystal conducts best, the ε₂ of the transitions between bands is already over 1 at 0.3 eV, the lowest energy that is looked at, so no onset is given. A clear window, in which it stays under 1 just above the plasmon, is looked for only where the plasmon lies under 5 eV.", "At 633 nm, depending on the polarisation, the reflectance runs from 57 to 64%, a contrast of 7 points.", "The absorption of a small sphere of it in water has no strong, clear peak between 0.5 and 5 eV, but rises to 96 μm² per μm³ by 5 eV. The sphere's plasmon needs ε₁ near −3.5 and a small ε₂.", "From 2.34 eV to 2.71 eV, ε₁ is negative for one polarisation and positive for another, and that is the widest of several such stretches. But to count as hyperbolic it has to be larger in size than ε₂ in both, and no such range is 0.05 eV wide. Within that stretch it comes nearest at 2.44 eV, where ε is −2.8 + 11i nearly perpendicular to the bc plane and 1.3 + 10i at 4° from c."]}, "run_times": {"this_property": ["r²SCAN single point with independent-particle optics (9 atoms, 384 k-points, 96-point k-mesh for the optics, 153 bands, k·p interpolation between the k-points): 49 s on 16 vCPUs (AMD EPYC)."]}}